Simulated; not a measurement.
{"formula": "Li2O2", "space_group": "P6_3/mmc", "property": "self-trapping of a carrier as a small polaron", "of": {"carrier": "electron"}, "method": {"name": "r²SCAN supercell at one k-point, searched from several distortions in PBEsol, with the carrier's self-interaction avoided by taking its energy from an orbital of the distorted, neutral cell and its forces from a run with a twentieth of it, and corrected for the cell's size", "program": "VASP 6.6.1, with our DFT code for the permittivities, and pydefect 0.10.1 for the correction", "known_error": "In 34 cases in oxides and halides, of which only three were free holes, it agreed with measurement on whether a carrier traps itself."}, "notes": ["The remaining notes are on the crystal's structure and ground state.", "The gap in r²SCAN is typically 20 to 30% too narrow, by our tests."], "caution": "Some of these results are doubtful; see the notes after them.", "values": {"trapping_energy_eV": null}, "structure": {"cell": {"a": 3.112, "c": 7.595}, "sites": [["Li", "2a", 0, 0, 0], ["Li", "2c", "1/3", "2/3", 0.25], ["O", "4f", "1/3", "2/3", 0.6494]], "relaxed_in": "r²SCAN", "starting_structure": "a calculated one from the Materials Project"}, "ground_state": {"method": "r²SCAN", "program": "our DFT code", "energy_above_hull_meV_per_atom": 0, "magnetic_order": "none"}, "notes_on_the_results": {"notes": ["The supercell has 96 atoms, and its images lie 9.8 Å apart. In that cell, at one k-point, VASP relaxed two starting distortions with PBEsol, and then with r²SCAN the lowest that stayed localised. In r²SCAN, at that k-point, the undistorted cell's lowest empty orbital is 90% on O and 10% on Li, counting only what lies within spheres about the atoms, which would miss much of it if it is s-like. The electron's level is the energy of the lowest empty orbital of the distorted, neutral cell.", "Self-trapping energy: not settled, since from one starting structure its level reached the other band edge, which a semilocal gap puts too near, and the method can't follow it there.", "In the lowest localised structure that was reached in r²SCAN, by a relaxation that didn't finish, the electron gains 1.92 eV over a free one at the conduction-band bottom, and its level lies 3.28 eV below that edge. That energy includes anything that the crystal would gain by the same distortion without the electron. These numbers, and the structure below, are only for information and may be wrong.", "The carrier is shared by two O that were already bonded, and hold 41% of its orbital each. Their bond lengthens from 1.54 to 2.00 Å. The first O's 6 bonds to Li, of 1.95 to 2.12 Å, change by between −0.15 and +0.05 Å.", "These energies already include pydefect's correction for the cell's small size, mostly for the ions' polarisation beyond it. It lowers the electron's energy by 0.35 eV and deepens its level by 0.73 eV, but those parts depend on the supercell. The correction uses a high-frequency permittivity of 2.5 to 3.6 by axis, and a static permittivity of 7.2 to 11.5 by axis."]}, "run_times": {"this_property": ["Our DFT code, r²SCAN single point (8 atoms, 192 k-points): 2 s on 4 vCPUs (AMD EPYC).", "Our DFT code, r²SCAN DFPT Γ-point phonons, permittivity and Born charges with their ground state (8 atoms, 324 k-points, 400-point k-mesh for the field's response in a reduced basis): 61 s on 16 vCPUs (Intel Xeon).", "pydefect, finite-size charge corrections, 2 runs: 3 to 6 s each on 4 vCPUs (AMD EPYC)."]}}